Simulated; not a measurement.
{"formula": "SrCa2", "space_group": "I4/mmm", "property": "Bader charges", "method": {"name": "r²SCAN, with Bader's analysis of the density", "program": "our DFT code", "known_error": "In our tests on over 100 crystals, our DFT code's and VASP's mean charges of an element differed by 0.01 e in the median, and by about 0.3 e at most, in perchlorates, where our DFT code's match a calculation with all the electrons."}, "notes": ["A Bader charge is not an oxidation state: in a salt it's usually smaller, and in an alloy it also counts how the atoms share the space.", "Our own script averages the atoms' charges, and gives any maximum of the density on a bond between two like atoms of a non-metal or metalloid to those atoms.", "Electrons between the atoms, as in an electride, count as an atom's unless the density has a maximum there."], "caution": "The crystal's structure or ground state is in some doubt; see the notes after the results.", "structure": {"cell": {"a": 4.075, "c": 17.132}, "sites": [["Sr", "2a", 0, 0, 0], ["Ca", "4e", 0, 0, 0.3277]], "relaxed_in": "r²SCAN", "starting_structure": "a calculated one from the Alexandria database"}, "values": {"mean_charges_e": {"Sr": 0.79, "Ca": -0.36}, "mean_basin_volumes_Å3": {"Sr": 35.0, "Ca": 53.0}, "electrons_outside_the_atoms_per_formula_unit": 0.07}, "ground_state": {"method": "r²SCAN", "program": "our DFT code", "energy_above_hull_meV_per_atom": 22, "magnetic_order": "ferromagnetic", "kind_of_order_is_decided_in_this_method": false}, "notes_on_the_results": {"notes": ["The density has maxima away from the nuclei, whose 0.07 electrons per formula unit belong to no atom.", "The remaining notes are on the crystal's structure and ground state.", "The magnetic order is undecided, since the lowest states are too close to rank with confidence. DFT often gives a metal weak moments that the real one lacks, so this one's may not be real."]}, "run_times": {"this_property": ["Our DFT code, r²SCAN single point with Bader charges (3 atoms, 1,600 k-points, spin-polarised): 88 s on 4 vCPUs (AMD EPYC)."]}}